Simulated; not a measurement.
{"formula": "Na2Mn2VTe6", "space_group": "C2/m", "property": "electric field gradients and quadrupole couplings", "method": {"name": "r²SCAN+rVV10", "program": "dft", "known_error": "In our tests on 74 crystals, none a known magnet or with a U, 83 quadrupole couplings lay typically 10% from the measured ones, but small ones can be far off, and in four salts with nearly degenerate d orbitals Fe's Mössbauer splittings were mostly 1.6 to 3 times too large."}, "notes": ["The gradients are for atoms at rest. Vzz is the tensor's principal value of largest size. A coupling is the size of eQVzz/h, for the isotope's tabulated quadrupole moment Q (Stone, IAEA, INDC(NDS)-0833, 2021). A site's number counts its element's sites in the structure's order.", "Spin–orbit coupling is left out, which can move the gradients at and beside Te. In our tests it moved some heavy elements' by next to nothing, and Bi's in Bi₂Se₃ by over half.", "The gradients are those of the magnetic state, whose order, uneven filling of the orbitals or slight distortion can give a site a gradient or an asymmetry that the structure's symmetry forbids. Where it makes a site's atoms differ, the largest is given. An NQR line leaves out the hyperfine field of that order, which would split it.", "The remaining notes are on the crystal's structure and ground state.", "r²SCAN+rVV10 can give a metal moments that are too large, or that the real one lacks, and can choose the wrong order."], "caution": "Some of these results are doubtful; see the notes after them.", "values": {"sites": {"Na": {"Vzz_1e21_V_per_m2": -0.26, "asymmetry": 0.7, "Vzz_axis": "at 40° to its shortest bond (to Te)", "isotope": "23Na", "quadrupole_coupling_size_MHz": 0.651, "highest_NQR_line_MHz": 0.351}, "Mn": {"Vzz_1e21_V_per_m2": -0.19, "asymmetry": 0.19, "isotope": "55Mn", "quadrupole_coupling_size_MHz": 1.54, "highest_NQR_line_MHz": 0.458}, "V": {"Vzz_1e21_V_per_m2": -1.56, "asymmetry": 0.22, "isotope": "51V", "quadrupole_coupling_size_MHz": 1.96, "highest_NQR_line_MHz": 0.419}, "Te1": {"Vzz_1e21_V_per_m2": -16.2, "asymmetry": 0.02}, "Te2": {"Vzz_1e21_V_per_m2": -20.3, "asymmetry": 0.45}}}, "structure": {"cell": {"a": 6.909, "b": 11.896, "c": 7.807, "beta": 107.69}, "sites": [["Na", "4g", 0, 0.1681, 0], ["Mn", "4h", 0, 0.3326, 0.5], ["V", "2c", 0, 0, 0.5], ["Te", "4i", 0.266, 0, 0.293], ["Te", "8j", 0.2373, 0.1663, 0.7053]], "relaxed_in": "r²SCAN+rVV10", "starting_structure": "a calculated one from the Alexandria database"}, "ground_state": {"method": "r²SCAN+rVV10", "program": "dft", "energy_above_hull_meV_per_atom": 47, "magnetic_order": "ferromagnetic"}, "notes_on_the_results": {"notes": ["At Mn, V, Te1 and Te2, a coarser mesh of k-points may change the gradient by up to a quarter, or by 0.04 × 10²¹ V/m² where it is small."]}, "run_times": {"this_property": ["r²SCAN+rVV10 single point with electric field gradients, 2 runs (11 atoms, spin-polarised): 1.8 min (294 k-points) and 2.9 min (648 k-points) on 16 vCPUs (Intel Xeon)."]}}